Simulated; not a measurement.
{"formula": "C14H32B2CoO18", "space_group": "P-1", "property": "relaxed structure and formation energy", "method": {"name": "r²SCAN+rVV10", "program": "dft", "known_error": "On molecular and organic crystals with hydrogen in our tests, none with a Hubbard U, it put 14 formation energies 0.1 eV per atom below their measured enthalpies, and made volumes 5% too small, on average. Its competing phases and elements may have used any of our builds. Put on one zero, their energies agreed within 0.13 meV per atom in nine of ten, but about one magnetic run in fifty ended in another state."}, "notes": ["The hull is built from a list of measured and predicted phases of these elements, in the same method. Most of those were relaxed by a learned potential and then loosely by DFT, which in a few left the potential's cell as it was.", "In our tests the cohesive energies of 22 transition metals missed by 0.4 eV per atom on average, and a compound carries its elements' errors in proportion.", "The formation energy leaves out zero-point energy, which matters with so much hydrogen.", "The cohesive energy is relative to free atoms, and not to free molecules.", "An organic compound can lie far above the hull and still keep, since its bonds change only over high barriers.", "The groups are judged by their atoms' distances, and leave out bonds to metals.", "A label such as H1 counts that element's sites, in the structure's order.", "Our list of phases has no other structure of this formula, so none was compared.", "Without a U, the gap in r²SCAN+rVV10 of a compound with moments on an open d shell can be several times too narrow.", "r²SCAN+rVV10 can choose the wrong magnetic order, or give one to a crystal that really has none."], "caution": "Some of these results are doubtful; see the notes after them.", "values": {"formation_energy_eV_per_atom": -0.823, "energy_above_hull_meV_per_atom": 101, "cohesive_energy_eV_per_atom": 4.58, "band_gap_eV": 1.87, "gap_is_direct": true, "least_direct_gap_eV": 1.87, "density_g_per_cm3": 1.67, "volume_Å3_per_atom": 8.46, "magnetic_order": "ferromagnetic", "kind_of_order_is_decided_in_this_method": false, "net_moment_μB_per_formula_unit": 3.0, "covalent_groups_of_non_metals_per_formula_unit": {"H2O": 10, "C7H6BO4": 2}, "dimensions_of_bonding": 0, "is_polar": false, "nearest_neighbours_Å": {"H–O": 0.97, "H–C": 1.08, "C–O": 1.26, "B–O": 1.36, "C–C": 1.38, "Co–O": 2.03}, "neighbours": {"Co": "6 O (2 at 2.03, 2 at 2.09 and 2 at 2.11 Å) [CoO₆ octahedron, angles 85 to 95°]", "H1, H3, H4, H5, H8, H11, H13 and H16": "1 O at 0.97 to 0.98 Å, facing 1 O at 1.76 to 1.87 Å (O–H···O 158 to 172°)", "H2, H9, H10 and H12": "1 O at 0.99 to 1.01 Å, facing 1 O at 1.61 to 1.69 Å (O–H···O 168 to 176°)", "H6, H7, H14 and H15": "1 C at 1.08 to 1.09 Å", "B": "2 O at 1.36 and 1.39 Å (121° apart) and 1 C at 1.56 Å", "C1, C2, C6 and C7": "1 H at 1.08 to 1.09 Å and 2 C at 1.38 to 1.40 Å (C–C–C 120 to 121°)", "C3": "2 C at 1.40 Å (118° apart) and 1 B at 1.56 Å", "C4": "3 C (1 at 1.39, 1 at 1.40 and 1 at 1.49 Å)", "C5": "2 O at 1.26 and 1.27 Å (122° apart) and 1 C at 1.49 Å", "O1, O2 and O7": "2 H at 0.97 to 0.99 Å (105 to 109° apart) and 1 Co at 2.03 to 2.11 Å", "O3 and O6": "2 H at 0.98 to 0.99 Å (107° apart)", "O4 and O8": "1 H at 1.00 to 1.01 Å and 1 B at 1.36 to 1.39 Å", "O5 and O9": "1 C at 1.26 to 1.27 Å"}, "lowest_mixture_of_other_formulas": [{"formula": "H2O", "space_group": "R-3", "share_of_atoms": 0.537, "formation_energy_eV_per_atom": -1.067, "structure_is_from": "the Materials Project"}, {"formula": "H3BO3", "space_group": "P3_2", "share_of_atoms": 0.209, "formation_energy_eV_per_atom": -1.633, "structure_is_from": "the Materials Project"}, {"formula": "C", "share_of_atoms": 0.202}, {"formula": "CH4", "space_group": "I-43m", "share_of_atoms": 0.037, "formation_energy_eV_per_atom": -0.258, "structure_is_from": "the Materials Project"}, {"formula": "Co", "share_of_atoms": 0.015}], "energy_above_that_mixture_meV_per_atom": 101}, "structure": {"cell": {"a": 6.534, "b": 9.46, "c": 9.751, "alpha": 98.16, "beta": 91.77, "gamma": 107.56}, "sites": [["Co", "1a", 0, 0, 0], ["H", "2i", 0.0055, 0.8949, 0.3692], ["H", "2i", 0.0726, 0.2827, 0.9595], ["H", "2i", 0.1767, 0.7936, 0.0546], ["H", "2i", 0.1851, 0.0583, 0.261], ["H", "2i", 0.1842, 0.2205, 0.237], ["H", "2i", 0.1888, 0.3243, 0.5176], ["H", "2i", 0.2047, 0.3285, 0.7718], ["H", "2i", 0.2101, 0.8397, 0.3581], ["H", "2i", 0.2338, 0.4389, 0.184], ["H", "2i", 0.2394, 0.0226, 0.5483], ["H", "2i", 0.2763, 0.0468, 0.8105], ["H", "2i", 0.3419, 0.6846, 0.2157], ["H", "2i", 0.3966, 0.1696, 0.6369], ["H", "2i", 0.3625, 0.8049, 0.5834], ["H", "2i", 0.372, 0.8085, 0.8357], ["H", "2i", 0.4087, 0.1349, 0.948], ["B", "2i", 0.2752, 0.5592, 0.3701], ["C", "2i", 0.2288, 0.4305, 0.5875], ["C", "2i", 0.2363, 0.4323, 0.7298], ["C", "2i", 0.2753, 0.564, 0.5312], ["C", "2i", 0.2893, 0.5686, 0.8205], ["C", "2i", 0.3016, 0.5701, 0.9733], ["C", "2i", 0.3262, 0.6993, 0.6235], ["C", "2i", 0.3326, 0.7024, 0.7663], ["O", "2i", 0.0407, 0.8153, 0.0668], ["O", "2i", 0.1674, 0.1189, 0.1909], ["O", "2i", 0.1629, 0.9279, 0.3852], ["O", "2i", 0.222, 0.4257, 0.2836], ["O", "2i", 0.2452, 0.4474, 0.0196], ["O", "2i", 0.2624, 0.0889, 0.639], ["O", "2i", 0.2939, 0.0427, 0.91], ["O", "2i", 0.3342, 0.6943, 0.3193], ["O", "2i", 0.3679, 0.6963, 0.0535]], "relaxed_in": "r²SCAN+rVV10", "before_relaxation": {"source": "a measured one from the Crystallography Open Database", "space_group": "P-1", "cell": {"a": 6.776, "b": 9.592, "c": 9.786, "alpha": 98.19, "beta": 91.66, "gamma": 108.35}, "sites": [["Co", "1a", 0, 0, 0], ["H", "2i", 0.033, 0.899, 0.375], ["H", "2i", 0.049, 0.264, 0.957], ["H", "2i", 0.15, 0.789, 0.05], ["H", "2i", 0.176, 0.073, 0.249], ["H", "2i", 0.18, 0.209, 0.23], ["H", "2i", 0.193, 0.344, 0.523], ["H", "2i", 0.2, 0.343, 0.759], ["H", "2i", 0.204, 0.865, 0.366], ["H", "2i", 0.229, 0.434, 0.196], ["H", "2i", 0.242, 0.027, 0.551], ["H", "2i", 0.274, 0.046, 0.831], ["H", "2i", 0.333, 0.684, 0.232], ["H", "2i", 0.355, 0.148, 0.635], ["H", "2i", 0.364, 0.785, 0.582], ["H", "2i", 0.378, 0.797, 0.82], ["H", "2i", 0.39, 0.13, 0.937], ["B", "2i", 0.2779, 0.5608, 0.3671], ["C", "2i", 0.2302, 0.4349, 0.5841], ["C", "2i", 0.2361, 0.4363, 0.7249], ["C", "2i", 0.2777, 0.5649, 0.5272], ["C", "2i", 0.2912, 0.5711, 0.8156], ["C", "2i", 0.3007, 0.572, 0.9696], ["C", "2i", 0.3309, 0.6989, 0.6191], ["C", "2i", 0.3368, 0.7021, 0.7611], ["O", "2i", 0.0404, 0.8152, 0.06], ["O", "2i", 0.1473, 0.1173, 0.1942], ["O", "2i", 0.1566, 0.9233, 0.3834], ["O", "2i", 0.2241, 0.4294, 0.282], ["O", "2i", 0.2447, 0.4501, 0.0154], ["O", "2i", 0.2644, 0.0881, 0.6397], ["O", "2i", 0.2882, 0.0487, 0.9148], ["O", "2i", 0.3353, 0.6934, 0.3181], ["O", "2i", 0.3633, 0.6985, 0.0497]]}}, "measured": ["Measured at 133 K: a = 6.776 Å, b = 9.592 Å, c = 9.786 Å, α = 98.19°, β = 91.66° and γ = 108.35° (Inorganic Chemistry, 2006; COD 4300745). The relaxed volume is 4.8% smaller. In the measured cell, the relaxed fractional coordinates put every atom but H within 0.14 Å of its measured place, and every H within 0.30 Å. A measured place of H is often rough, above all where it was found with X-rays, which hardly see H and put it too near the atom that it is bonded to."], "notes_on_the_results": {"notes": ["DFT reaches this structure both by itself and after a learned potential has taken the relaxation's first steps. No distortion of lower symmetry was looked for, except any that an order of spins or orbitals brings, so the crystal may be unstable against one.", "The lowest orders that were compared lie within 1 meV per magnetic atom of each other, so in this method the crystal would order only below about 10 K, if at all, unless other pairs of spins couple more strongly.", "The strongest bonds, judged by their lengths, form separate CoO₆H₁₂, C₇H₆BO₄ and H₂O groups, and the shortest contact between those is H–O at 1.61 Å. That joins two of one kind of part, and not parts of different kinds. Between atoms other than H it is O–O at 2.61 Å.", "The formation energy is relative to ferromagnetic fcc Co (lower in r²SCAN+rVV10 than its usual form), H₂ molecules, α-rhombohedral B, graphite and O₂ molecules.", "The magnetic order is undecided, since the lowest states are too close to rank with confidence.", "The band gap is direct, at the zone-boundary point k = (0, 0.5, 0). Both edges of the gap belong to the minority spin. The valence bands are as high at the zone-boundary point k = (0.5, −0.5, 0.5), to within 0.01 eV. Here k is in the reciprocal axes of the conventional cell."]}, "run_times": {"relaxation_and_ground_state": ["The learned potential PET-OMat, first guess at the structure, which DFT may not use (67 atoms): 23 s on 4 vCPUs (Intel Xeon).", "r²SCAN+rVV10 single point, 18 runs: from 5 s (67 atoms, 12 k-points, light settings) to 2.6 min (67 atoms, 80 k-points, spin-polarised) on 16 vCPUs, summing to 11 min.", "r²SCAN+rVV10 relaxation, 8 runs (spin-polarised): from 24 s (67 atoms, 12 k-points, 8 steps) to 3.5 min (67 atoms, 24 k-points, 11 steps) on 16 vCPUs, summing to 11 min.", "r²SCAN+rVV10 single point with band energies, 2 runs (67 atoms, 80 k-points, spin-polarised): 66 s (bands at 44 k-points) and 81 s (bands at 86 k-points) on 16 vCPUs (AMD EPYC).", "Together these used 6.7 vCPU-hours."]}}